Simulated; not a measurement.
{"formula": "Y6CuAu5", "space_group": "Cmmm", "property": "orbital make-up of the electronic states", "method": {"name": "r²SCAN, with Löwdin's projections of the states", "program": "our DFT code", "known_error": "In our tests on 61 crystals, our DFT code and VASP agreed within 0.05 eV on a centre and 1 point on a share nine times in ten, but another choice of orbitals often changes a share by 10 to 60% of itself, and typically moves a centre by 0.1 eV, or by 0.3 for an early metal's d and 0.7 for a metal's p."}, "notes": ["Our DFT code projects the states on free atoms' orbitals, made orthogonal by Löwdin's method, and our own script averages over energy, so counts and shares are approximate.", "A shell's centre is the mean energy of the middle 80% of its filled states, over all its element's atoms, and its marks are the means around their 10% and 90% points. Its count includes its share of the bonds, so a formally empty shell has one too.", "Energies are from the Fermi level, and states are counted down to −12 eV, or −17 for Y 4d. A shell may have gaps between its marks, so its centre is a mean and needn't be a level. Weight in a distant band can pull a mark far out, and the centre too.", "Densities of states are of both spins, and are converged to about 5%, except beside narrow peaks and in dips. Those at the Fermi level are averaged over about 0.1 eV, so beside a steep edge they take in its tail.", "The rest of the states lies in shells that aren't named, such as most elements' outer s, or in no orbital, as between the atoms. Most metals' empty p shells aren't projected on, so their neighbours' counts and shares take in part of that weight.", "The d shell of Y is wide enough to take in part of the neighbours' states, so its weight in the filled states and at the Fermi level can be too high.", "These states are calculated without spin–orbit coupling, which would split Au 5d."], "structure": {"cell": {"a": 5.038, "b": 15.15, "c": 7.143}, "sites": [["Y", "4k", 0, 0, 0.249], ["Y", "8n", 0, 0.3345, 0.2478], ["Cu", "2b", 0.5, 0, 0], ["Au", "2c", 0.5, 0, 0.5], ["Au", "4i", 0, 0.1605, 0], ["Au", "4j", 0, 0.1698, 0.5]], "relaxed_in": "r²SCAN", "starting_structure": "a calculated one from the Alexandria database"}, "values": {"filled_shells": {"Y 4d": {"electrons_per_atom": 2.1, "centre_eV": -2.5, "lower_mark_eV": -5.6, "upper_mark_eV": -0.3}, "Cu 3d": {"electrons_per_atom": 9.7, "centre_eV": -2.94, "lower_mark_eV": -3.2, "upper_mark_eV": -2.6}, "Au 5d": {"electrons_per_atom": 9.6, "centre_eV": -5.09, "lower_mark_eV": -5.6, "upper_mark_eV": -4.2}}, "states_at_the_fermi_level_per_eV_per_atom": 0.57, "mean_states_per_eV_per_atom_in_ranges_from_the_fermi_level": {"−1.5 to 0 eV": 0.56, "−0.3 to 0 eV": 0.56, "0 to 0.3 eV": 0.53, "0 to 1.5 eV": 0.77}, "shares_at_the_fermi_level_percent": {"Y 4d": 61, "Au 5d": 6, "Cu 3d": 1, "the rest": 31}, "states_at_the_fermi_level_per_eV_per_atom_of_its_element": {"Y 4d": 0.7, "Cu 3d": 0.1, "Au 5d": 0.083}}, "ground_state": {"method": "r²SCAN", "program": "our DFT code", "energy_above_hull_meV_per_atom": 37, "magnetic_order": "none"}, "notes_on_the_results": {"notes": ["Within 1.5 eV of the Fermi level the density of states, per eV and atom and averaged over about 0.1 eV, is highest (1.52) at +0.90 eV. It stays above half of that from +0.48 to +1.08 eV. Within 1.5 eV of the Fermi level it is lowest (0.21) at +1.20 eV."]}, "run_times": {"this_property": ["Our DFT code, r²SCAN single point with density of states (12 atoms, 320 k-points, 1,764-point k-mesh for the density of states): 56 s on 16 vCPUs (AMD EPYC)."]}}